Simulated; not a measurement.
{"formula": "MgRu6Ga5", "space_group": "Immm", "property": "magnetic ground state among collinear orders", "method": {"name": "r²SCAN", "program": "dft", "known_error": "On metals with no moment on V to Ni or in an f shell in our tests, it told rightly whether a magnet has a net moment or is an antiferromagnet in 4 of 7, gave moments to 7 of 18 that have no magnetic order, and made weak magnets' moments several times too large. Its competing phases and elements may have used any of our builds. Put on one zero, their energies agreed within 0.13 meV per atom in nine of ten, but about one magnetic run in fifty ended in another state."}, "notes": ["The moments are spins alone, and a site's is that within a sphere whose radius is about 0.4 of its atom's shortest bond.", "A label such as Ru1 counts that element's sites, in the structure's order."], "caution": "Some of these results are doubtful; see the notes after them.", "structure": {"cell": {"a": 4.264, "b": 6.05, "c": 12.788}, "sites": [["Mg", "2a", 0, 0, 0], ["Ru", "4h", 0, 0.2353, 0.5], ["Ru", "8l", 0, 0.2587, 0.1733], ["Ga", "2d", 0.5, 0, 0.5], ["Ga", "4i", 0, 0, 0.3323], ["Ga", "4j", 0.5, 0, 0.1571]], "relaxed_in": "r²SCAN", "starting_structure": "a calculated one from the Alexandria database"}, "values": {"magnetic_order": "ferromagnetic", "kind_of_order_is_decided_in_this_method": false, "net_moment_μB_per_formula_unit": 2.37, "magnetisation_T": 0.17, "site_moments_μB": {"Ru1": 0.25, "Ru2": 0.45}, "spin_polarisation_at_fermi_level_percent": -35, "list_of_orders": [{"order": "parallel spins", "energy_meV_per_magnetic_atom": 0}, {"order": "no moments", "energy_meV_per_magnetic_atom": 4.0}]}, "ground_state": {"method": "r²SCAN", "program": "dft", "energy_above_hull_meV_per_atom": 25}, "notes_on_the_results": {"notes": ["By their coarse meshes of k-points, the list's energies can be several meV off.", "The polarisation is averaged over about 0.1 eV, and is negative since it favours the minority spin.", "The magnetic order is undecided, since the lowest states are too close to rank with confidence. One of them has no moments, and the values are for another. DFT often gives a metal weak moments that the real one lacks, so this one's may not be real.", "This is the lowest state found from 27 collinear starts. The list's distances and energies, per Ru, are from rougher runs with fewer k-points, on the structure relaxed from parallel spins. With the two compared states relaxed and with the full k-points, the best other state lies 3.1 meV per Ru higher.", "The ground state leaves out spin–orbit coupling, which is strong on Ru, and can change or remove the moments, and with them the order and any gap."]}}